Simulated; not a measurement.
{"formula": "DyMoO4F", "space_group": "P2_1/c", "property": "electronic permittivity and Born charges", "method": {"name": "HSE06 perturbation theory, with the ions held, on the structure from r²SCAN", "program": "our DFT code", "known_error": "In our tests of HSE06 on 19 crystals without moments, the electronic permittivity was typically 2% from the measured one, and at worst 35% too low, but no tested crystal had 4f in the core."}, "notes": ["The indices and the reflectance, at normal incidence, hold well below the gap and above the vibrations, and the polarisability is by Clausius and Mossotti's relation. A single permittivity is a mean over directions, and the single index and the reflectance follow from the mean electronic permittivity. The principal indices are listed lowest first, and the birefringence is their spread.", "Tensors have x along a and y in the plane of a and b, and a Born tensor is that of the atom at its site's listed position, with a row for each direction of the field. An element's sites are numbered in the structure's order.", "The structure's stability wasn't tested in HSE06.", "The remaining notes are on the crystal's structure and ground state.", "Dy is calculated as trivalent, with its 4f electrons held in the core, so their moment and levels are left out. Its PAW file is pslibrary's, regenerated with an added f projector that was set by agreement with VASP.", "The gap in r²SCAN is usually too narrow, but the 4f levels that are left out, above all Pr's and Tb's, can really lie inside a wide gap, and make the real one narrower still."], "values": {"electronic_permittivity": 3.34, "refractive_index": 1.83, "principal_refractive_indices": [1.809, 1.822, 1.855], "birefringence": 0.046, "reflectance_below_the_gap": 0.086, "electronic_polarisability_Å3_per_formula_unit": 10.2, "electronic_permittivity_tensor": [[3.27, 0, 0], [0, 3.44, 0], [0, 0, 3.32]], "born_charges_e": [{"site": "Dy", "mean": 4.43, "tensor": [[4.41, 0.01, -0.13], [0.5, 4.46, 0.04], [0.02, -0.04, 4.41]]}, {"site": "Mo", "mean": 4.49, "tensor": [[4.25, -0.04, 0.08], [-0.18, 4.78, -0.01], [-0.07, -0.16, 4.44]]}, {"site": "O1", "mean": -2.07, "tensor": [[-2.68, -1.15, 0.62], [-1.21, -1.89, 0.11], [0.65, 0.37, -1.63]]}, {"site": "O2", "mean": -1.62, "tensor": [[-1.86, -0.23, -1.35], [-0.14, -0.84, -0.05], [-1.3, -0.23, -2.16]]}, {"site": "O3", "mean": -1.87, "tensor": [[-0.93, -0.9, -0.07], [-0.87, -3.68, -0.6], [-0.13, -0.79, -1.01]]}, {"site": "O4", "mean": -2.02, "tensor": [[-1.84, 0.97, 0.7], [0.92, -1.75, -0.8], [0.61, -0.89, -2.46]]}, {"site": "F", "mean": -1.34, "tensor": [[-1.35, 0.18, 0.16], [0.24, -1.08, -0.05], [0.22, -0.02, -1.58]]}]}, "structure": {"cell": {"a": 5.197, "b": 12.27, "c": 6.642, "beta": 113.11}, "sites": [["Dy", "4e", 0.1386, 0.0513, 0.3003], ["Mo", "4e", 0.4221, 0.1434, 0.8707], ["O", "4e", 0.1922, 0.0655, 0.9618], ["O", "4e", 0.2627, 0.6535, 0.4064], ["O", "4e", 0.308, 0.2234, 0.2939], ["O", "4e", 0.4959, 0.0692, 0.6638], ["F", "4e", 0.0443, 0.5986, 0.9622]], "relaxed_in": "r²SCAN", "starting_structure": "a calculated one from the Materials Project"}, "ground_state": {"method": "r²SCAN", "program": "our DFT code", "energy_above_hull_meV_per_atom": 0, "magnetic_order_without_4f_moments": "none"}, "run_times": {"this_property": ["Our DFT code, HSE06 single point (28 atoms, 8 k-points): 74 s on 16 vCPUs (AMD EPYC).", "Our DFT code, HSE06 DFPT permittivity and Born charges with their ground state (28 atoms, 8 k-points): 9.9 min on 16 vCPUs (AMD EPYC).", "Together these used 3.0 vCPU-hours."]}}